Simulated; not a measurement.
{"formula": "BaMnBr5", "space_group": "C2/c", "property": "effective masses", "method": {"name": "r²SCAN+U+rVV10 without spin–orbit coupling or phonons, as the bare bands' conductivity masses, averaged over each edge's carriers at 300 K", "program": "The DFT code and BoltzTraP2 26.3.1"}, "notes": ["A carrier's mass is the harmonic mean over directions.", "The distance to the next band is the least at one k-point, among the states within 0.1 eV of the edge.", "The moments are held in their order, which a real crystal may have lost at 300 K. Another order, even of nearly the same energy, can halve or double a heavy mass.", "Values are capped at 50 mₑ. A heavier mass is only rough, and the interpolation's noise can make it far too light.", "These masses can depend strongly on the U, and with the same U two codes differed by a quarter in one of our tests. Real carriers in such a crystal may hop as small polarons, which are left out.", "The remaining notes are on the crystal's structure and ground state.", "In our tests on five chlorides and bromides, the gap in r²SCAN with a U was up to 1.5 eV too narrow.", "r²SCAN+U+rVV10 can choose the wrong magnetic order, or give one to a crystal that really has none."], "caution": "Some of these results are doubtful; see the notes after them.", "structure": {"cell": {"a": 11.544, "b": 6.795, "c": 11.712, "beta": 116.26}, "sites": [["Ba", "4e", 0, 0.4696, 0.25], ["Mn", "4a", 0, 0, 0], ["Br", "4e", 0, 0.9623, 0.25], ["Br", "8f", 0.1246, 0.3071, 0.5468], ["Br", "8f", 0.198, 0.1893, 0.1177]], "relaxed_in": "r²SCAN+U+rVV10 (U = 1.7 eV on Mn)", "starting_structure": "a calculated one from the Alexandria database"}, "values": {"electron_mass_mₑ": 3.3, "electron_masses_by_direction_mₑ": {"along b": 1.1, "at 2° from the normal to the bc plane": "over 50", "at 2° from c": "over 50"}, "electron_density_of_states_mass_mₑ": 7.7, "effective_density_of_conduction_states_at_300_K_per_cm3": 5.4e+20, "distance_to_the_next_conduction_band_of_its_spin_eV": 0.0, "hole_mass_mₑ": 1.5, "hole_masses_by_direction_mₑ": {"at 14° from a": 0.73, "along b": 2.5, "at 14° from the normal to the ab plane": 5.6}, "hole_density_of_states_mass_mₑ": 2.1, "effective_density_of_valence_states_at_300_K_per_cm3": 7.8e+19, "distance_to_the_next_valence_band_of_its_spin_eV": 0.0}, "ground_state": {"method": "r²SCAN+U+rVV10", "program": "dft", "energy_above_hull_meV_per_atom": 77, "magnetic_order": "antiferromagnetic"}, "notes_on_the_results": {"notes": ["Electrons: 1.14 mₑ along b, 63 at 2° from the normal to the bc plane and 210 at 2° from c, with a harmonic mean of 3.33. Their density-of-states mass, with all bands and valleys, is 7.71 mₑ. Two bands of one spin meet at the edge, to within 5 meV.", "The gap of these bands, 0.66 eV, is well under HSE06's, 1.36, so their edges may be other states than the real ones, or have other shapes.", "The magnetic cell is twice as large as the crystal's primitive cell. That folds the bands, so the next band can be the same one, brought from another wavevector."], "on_the_method": {"known_error": "We have no test on magnets or on bands as narrow as its electrons', whose masses depend strongly on the functional and the U, and whose real carriers often hop as small polarons."}}, "run_times": {"this_property": ["r²SCAN+U+rVV10 single point with band energies, 9 runs (28 atoms, 54 k-points, spin-polarised): from 26 s (bands at 5 k-points) to 5.5 min (bands at 160 k-points) on 16 vCPUs (Intel Xeon), summing to 21 min.", "BoltzTraP2, band interpolation and Boltzmann transport (28 atoms, 20 bands, 440 irreducible k-points): 16 s on 4 vCPUs (AMD EPYC).", "Together these used 5.6 vCPU-hours."]}}